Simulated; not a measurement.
{"formula": "Ba6CmO8", "space_group": "Fm-3m", "property": "electric field gradients and quadrupole couplings", "method": {"name": "r²SCAN", "program": "dft", "known_error": "In our tests on 74 crystals, none a known magnet or with a U, 83 quadrupole couplings lay typically 10% from the measured ones, but small ones can be far off, and in four salts with nearly degenerate d orbitals Fe's Mössbauer splittings were mostly 1.6 to 3 times too large."}, "notes": ["The gradients are for atoms at rest. Vzz is the tensor's principal value of largest size. A coupling is the size of eQVzz/h, for the isotope's tabulated quadrupole moment Q (Stone, IAEA, INDC(NDS)-0833, 2021). A site's number counts its element's sites in the structure's order.", "Spin–orbit coupling is left out, which can move the gradients at and beside Cm. In our tests it moved some heavy elements' by next to nothing, and Bi's in Bi₂Se₃ by over half.", "The remaining notes are on the crystal's structure and ground state.", "Nearly all the compounds of Cm from which the hull is built are copies of like elements' compounds, so a missing competing phase is likelier than usual.", "A partly filled 5f shell has several states in r²SCAN, and a calculation can end in one that is up to 0.1 eV per atom above the lowest, with another gap and another ranking of the magnetic orders.", "The ground state's moments on curium are the spins alone, without the orbital moments that spin–orbit coupling brings. The real moments on curium, and their order, may be quite different, or they may vanish.", "r²SCAN puts the filled 5f levels of curium too high and the empty ones too low, so the real gap may be much wider than r²SCAN's, as it was by 1.5 to 2 eV in our tests of three dioxides.", "r²SCAN can choose the wrong magnetic order, or give one to a crystal that really has none."], "caution": "Some of these results are doubtful; see the notes after them.", "values": {"sites": {"Ba": {"Vzz_1e21_V_per_m2": 15.1, "asymmetry": 0.83, "isotope": "137Ba", "quadrupole_coupling_size_MHz": 86.3, "highest_NQR_line_MHz": 47.9}, "Cm": {"Vzz_1e21_V_per_m2": null}, "O1": {"Vzz_1e21_V_per_m2": -0.96, "asymmetry": 0.0, "Vzz_axis": "along ⟨100⟩ (towards a neighbouring Ba)", "isotope": "17O", "quadrupole_coupling_size_MHz": 0.597, "highest_NQR_line_MHz": 0.179}, "O2": {"Vzz_1e21_V_per_m2": 5.43, "asymmetry": 0.0, "Vzz_axis": "along ⟨100⟩ (towards a neighbouring Cm)", "isotope": "17O", "quadrupole_coupling_size_MHz": 3.36, "highest_NQR_line_MHz": 1.01}}}, "structure": {"cell": {"a": 10.901}, "sites": [["Ba", "24d", 0, 0.25, 0.25], ["Cm", "4a", 0, 0, 0], ["O", "8c", 0.25, 0.25, 0.25], ["O", "24e", 0.2087, 0, 0]], "relaxed_in": "r²SCAN", "starting_structure": "a guess, made by putting other elements into another crystal's structure, with its cell estimated from like compounds, by learned potentials and a fit to DFT's volumes"}, "ground_state": {"method": "r²SCAN", "program": "dft", "energy_above_hull_meV_per_atom": 41, "magnetic_order": "ferromagnetic"}, "notes_on_the_results": {"notes": ["In 10²¹ V/m², Vzz comes out as +23.0 (asymmetry 0.00) at Cm. That isn't given as a value, since the f shell may be partly filled, and this calculation can't be relied on for which of its orbitals are filled.", "By Löwdin's projections, O1's p orbital along the axis of Vzz holds 1.68 electrons, and the two across it 1.66 each on average; O2's p orbital along the axis of Vzz holds 1.51 electrons, and the two across it 1.68 each on average. These counts move charge from anions to cations, so they compare only between sites with like neighbours, and to about 0.03 electron. In our tests an imbalance of under 0.2 electron followed the gradient poorly.", "The structure's symmetry would allow no gradient at O1, but the calculated crystal lies slightly off that symmetry, by too little to be shown.", "The gradients are those of the magnetic state, whose order, uneven filling of the orbitals or slight distortion can give a site a gradient or an asymmetry that the structure's symmetry forbids. Where it makes a site's atoms differ, the largest is given. Vzz runs from +0.87 to +5.43 at O2 and from +13.8 to +15.1 at Ba. An NQR line leaves out the hyperfine field of that order, which would split it.", "Where the asymmetry is near 1, Vzz's sign and axis say little.", "The remaining notes are on the crystal's structure and ground state.", "A distortion to a lower symmetry strains the crystal by up to 1.2% and shifts atoms by up to 0.08 Å, which is averaged out in the structure that is given."]}, "run_times": {"this_property": ["r²SCAN single point with electric field gradients (15 atoms, 5×5×5 k-mesh, spin-polarised): 63 s on 4 vCPUs (Intel Xeon).", "r²SCAN single point (15 atoms, 5×5×5 k-mesh, spin-polarised): 81 s on 4 vCPUs (Intel Xeon).", "Together these used 9.6 vCPU-minutes."]}}